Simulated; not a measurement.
{"formula": "LiPbYCl6", "space_group": "P-31c", "property": "spin–orbit splittings at the band edges", "method": {"name": "r²SCAN with spin–orbit coupling", "program": "dft", "known_error": "In our tests on 11 semiconductors with no atom heavier than tellurium, r²SCAN's split-off energies were typically 5% under the measured ones (in Carrier and Wei, arXiv:cond-mat/0403409), while its gaps are usually too narrow, and its spin splittings have had only one test against measurement (Sakano et al., arXiv:1205.3005)."}, "notes": ["The bands, and so the gap, were made self-consistent with spin–orbit coupling, with no atom moved.", "The crystal has an inversion, which with time reversal keeps every level twofold, so no band's spins are split.", "Coordinates of k are in the reciprocal axes of the conventional cell.", "The remaining notes are on the crystal's structure and ground state.", "The gap of a halide in r²SCAN+rVV10 is typically 25 to 35% too narrow, by our tests.", "With spin–orbit coupling a gap in r²SCAN+rVV10 is usually too narrow, so it needn't be nearer the real one than the gap without."], "values": {"r²SCAN_gap_without_the_coupling_eV": 4.34, "r²SCAN_gap_with_the_coupling_eV": 3.57, "valence_top_at": "Γ", "conduction_bottom_at": "near k = (0.33, 0.33, 0.42)", "valence_spin_splitting_meV": 0, "valence_spin_splitting_coefficient_α_eV_Å": 0, "conduction_spin_splitting_meV": 0, "conduction_spin_splitting_coefficient_α_eV_Å": 0}, "structure": {"cell": {"a": 6.656, "c": 12.399}, "sites": [["Li", "2c", "1/3", "2/3", 0.25], ["Pb", "2b", 0, 0, 0], ["Y", "2d", "2/3", "1/3", 0.25], ["Cl", "12i", 0.0091, 0.3633, 0.1313]], "relaxed_in": "r²SCAN+rVV10", "starting_structure": "a calculated one from the Alexandria database"}, "ground_state": {"method": "r²SCAN+rVV10", "program": "dft", "energy_above_hull_meV_per_atom": 24, "magnetic_order": "none"}, "notes_on_the_results": {"notes": ["Without the coupling, the conduction edge at M has three levels within 370 meV. With it, the second pair of levels there lies 101 meV higher than the first, and the third 1.07 eV higher. The closest fit to one threefold level has a split-off energy of 988 meV, with the reverse of the coupling's sign in p orbitals. That doesn't count as a value, since levels so far apart may be unrelated, and fit by chance.", "Without the coupling, the valence edge isn't a threefold level that lies clear of the other bands, so it gets no split-off energy."]}, "run_times": {"this_property": ["r²SCAN single point, 2 runs (18 atoms): 14 s (32 k-points) and 15 s (108 k-points) on 4 vCPUs (Intel Xeon).", "r²SCAN single point with band energies (18 atoms, 32 k-points, bands at 30 k-points): 11 s on 16 vCPUs (Intel Xeon).", "r²SCAN single point with band energies (18 atoms, 32 k-points, bands at 17 k-points): 12 s on 4 vCPUs (Intel Xeon).", "r²SCAN+SOC single point with band energies (18 atoms, 32 k-points, with a search for the band edges over many further k-points): 23 s on 16 vCPUs (Intel Xeon).", "Together these used 12 vCPU-minutes."]}}